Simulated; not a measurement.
{"formula": "Ca8InGa2", "space_group": "Immm", "property": "magnetic ground state among collinear orders", "method": {"name": "r²SCAN", "program": "dft", "known_error": "On metals with no moment on V to Ni or in an f shell in our tests, it told rightly whether a magnet has a net moment or is an antiferromagnet in 4 of 7, gave moments to 7 of 18 that have no magnetic order, and made weak magnets' moments several times too large. Its competing phases and elements may have used any of our builds. Put on one zero, their energies agreed within 0.13 meV per atom in nine of ten, but about one magnetic run in fifty ended in another state."}, "notes": ["The moments are spins alone, and a site's is that within a sphere whose radius is about 0.4 of its atom's shortest bond.", "A label such as Ca1 counts that element's sites, in the structure's order.", "The polarisation is averaged over about 0.1 eV."], "caution": "Some of these results are doubtful; see the notes after them.", "values": {"magnetic_order": "ferromagnetic", "kind_of_order_is_decided_in_this_method": false, "net_moment_μB_per_formula_unit": 0.59, "magnetisation_T": 0.02, "site_moments_μB": {"Ca1": 0.04}, "spin_polarisation_at_fermi_level_percent": 37, "list_of_orders": [{"order": "parallel spins", "energy_meV_per_magnetic_atom": 0}, {"order": "no moments", "energy_meV_per_magnetic_atom": 4.3}]}, "structure": {"cell": {"a": 5.205, "b": 8.234, "c": 15.864}, "sites": [["Ca", "4g", 0, 0.3024, 0], ["Ca", "4i", 0, 0, 0.1503], ["Ca", "8l", 0, 0.2181, 0.3395], ["In", "2b", 0, 0.5, 0.5], ["Ga", "4j", 0.5, 0, 0.3121]], "relaxed_in": "r²SCAN", "starting_structure": "a calculated one from the Alexandria database"}, "ground_state": {"method": "r²SCAN", "program": "dft", "energy_above_hull_meV_per_atom": 71}, "notes_on_the_results": {"notes": ["By their coarse meshes of k-points, the list's energies can be several meV off.", "Another structure of this formula, one from Alexandria in space group C2/m, lies 62 meV per atom below the crystal.", "The magnetic order is undecided, since the lowest states are too close to rank with confidence. One of them has no moments, and the values are for another. DFT often gives a metal weak moments that the real one lacks, so this one's may not be real.", "No state is clearly lower than this one, of those found from seven collinear starts. The list's distances and energies, per Ca or Ga atom, are from rougher runs with fewer k-points, on the structure relaxed from parallel spins. With the full k-points, and relaxed only where that promised a gain, the best other state lies 3.7 meV per Ca or Ga atom higher. One rougher run, whose opposed spins are slight within the atomic spheres, ended 0.4 meV per Ca or Ga atom below parallel spins, and isn't counted among the other states."]}}